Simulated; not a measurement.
{"formula": "Y4ScRh5", "space_group": "P4/mmm", "property": "surface energy and work function", "of": {"face": "(0 0 1)", "terminations": ["half a plane of Y, with Rh at 1.74 Å, Y at 3.48 Å, Rh at 5.23 Å, Y at 6.96 Å, Rh at 8.74 Å and Sc at 10.26 Å beneath it as cut", "half a plane of Y, with Rh at 1.75 Å, Y at 3.48 Å, Rh at 5.25 Å and Sc at 6.79 Å beneath it as cut"]}, "method": {"name": "r²SCAN on a slab", "program": "dft", "known_error": "In our r²SCAN tests, work functions were 0.2 eV too low on average and up to 0.7 (37 faces of 16 crystals), and five elements' mean surface energies within 21% of measurement; compounds' are untested."}, "notes": ["The surface stress is rough: in our test on one face of a metal, it went from 0.8 to 1.9 N/m with the mesh and the thickness.", "The cut leaves half of one plane on each side, and a face that ends in a whole plane can have very different values.", "The cut breaks 35.4 Y–Rh (2.94 to 2.95 Å) and 26.6 Y–Y (3.36 to 3.48 Å) bonds per nm², for the two new faces together.", "The slab's two sides differ, so its energy and stress are their means, and any pair of numbers is in the order of the terminations.", "The slab is bare and stoichiometric. A learned potential (PET-OMat) chose its cut and starting positions, from which r²SCAN relaxed it, with its middle held. A reconstruction may have been missed, and no other thickness was tried."], "values": {"mean_surface_energy_J_per_m2": 1.78, "work_function_eV": [2.27, 2.29], "mean_tensile_surface_stress_averaged_over_directions_N_per_m": 3.7, "outer_atoms_move_out_from_slab_middle_A": [{"Y": -0.27}, {"Y": -0.27}]}, "structure": {"cell": {"a": 3.359, "c": 17.05}, "sites": [["Y", "2g", 0, 0, 0.194], ["Y", "2g", 0, 0, 0.3979], ["Sc", "1a", 0, 0, 0], ["Rh", "1d", 0.5, 0.5, 0.5], ["Rh", "2h", 0.5, 0.5, 0.0897], ["Rh", "2h", 0.5, 0.5, 0.2955]], "relaxed_in": "r²SCAN", "starting_structure": "a calculated one from the Alexandria database", "slab": {"atoms": 20, "thickness_A": 17.1, "surface_cell": {"a": 4.75, "b": 4.75, "gamma": 90.0}}}, "ground_state": {"method": "r²SCAN", "program": "dft", "energy_above_hull_meV_per_atom": 18, "magnetic_order": "none"}, "notes_on_the_results": {"notes": ["Another cut of this face gives 2.0 J/m², as the mean of its two sides.", "Another cut of this face gives 1.77 J/m², as the mean of its two sides.", "Another cut of this face gives 1.74 J/m²."]}, "run_times": {"this_property": ["The learned potential PET-OMat, first guess at the structure, which DFT may not use (10 atoms): 6 s on 4 vCPUs (AMD EPYC).", "The learned potential PET-OMat, screening and relaxations of candidate slabs, 3 runs (at most 112 atoms): from 27 s (1 face) to 2.6 min (15 faces) on 16 vCPUs, summing to 3.7 min.", "r²SCAN relaxation in a fixed cell, 7 runs (cell with vacuum): from 19 s (10 atoms, 121 k-points, 4 steps) to 2.9 min (40 atoms, 33 k-points, 5 steps) on 16 vCPUs (Intel Xeon), summing to 10 min.", "r²SCAN single point, 10 runs: from 15 s (10 atoms, 1,156 k-points) to 3.0 min (50 atoms, 48 k-points, cell with vacuum) on 16 vCPUs (Intel Xeon), summing to 12 min.", "r²SCAN single point (10 atoms, 289 k-points, cell with vacuum): 79 s on 4 vCPUs (Intel Xeon).", "Together these used 6.9 vCPU-hours.", "These runs were for 7 cuts of its faces together."]}}